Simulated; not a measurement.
{"formula": "BiCrTaO6", "space_group": "Cmm2", "property": "magnetic ordering temperature, exchange couplings and magnons", "method": {"name": "r²SCAN+U (U = 1 eV on Cr) fit to collinear orders' energies, with a classical Monte Carlo", "program": "The DFT code and UppASD 6.0.2", "known_error": "On oxides and fluorides with a U it was mostly too low, and came within a quarter of the measured ordering temperature for 7 of 9 in our first test but only 1 of 11 in a second, where it gave 0.1 to 2 times the measured one, and it was far too high for a ferromagnetic iodide."}, "notes": ["These values belong to the calculated collinear order, which may well not be the real one, and another order would have others.", "The couplings are from the energies of collinear orders, with the relaxed crystal held. 26 runs were made, in cells of up to 72 atoms. The k-meshes have 24 to 54 points.", "The model leaves out anisotropy, which can hold a collinear order against a small gain.", "The Curie–Weiss temperature is much rougher than an ordering temperature, and can have the wrong sign where couplings compete.", "A coupling's neighbours are the number of such pairs that an atom of its first site has, on average.", "With the same couplings, quantum spins S would have mean-field and Curie–Weiss temperatures (S + 1)/S times as large as these classical ones.", "With a U the couplings and magnons may still be too strong. Classical spins order too low, which can hide that in the temperature.", "An element's sites are numbered as they come in the structure.", "The values leave out spin–orbit coupling.", "The remaining notes are on the crystal's structure and ground state.", "In our tests on oxides, the gap in r²SCAN with a U missed measured ones by 0.5 eV on average, and was about as often too wide as too narrow.", "r²SCAN+U can choose the wrong magnetic order, or give one to a crystal that really has none."], "caution": "Some of these results are doubtful; see the notes after them.", "structure": {"cell": {"a": 6.702, "b": 6.844, "c": 9.562}, "sites": [["Bi", "2a", 0, 0, 0], ["Bi", "2b", 0, 0.5, 0.4881], ["Cr", "2a", 0, 0, 0.3296], ["Cr", "2b", 0, 0.5, 0.8193], ["Ta", "2a", 0, 0, 0.662], ["Ta", "2b", 0, 0.5, 0.1543], ["O", "4d", 0.1842, 0, 0.4915], ["O", "4d", 0.2078, 0, 0.7959], ["O", "4d", 0.2097, 0, 0.1836], ["O", "4e", 0, 0.2967, 0.3193], ["O", "4e", 0, 0.3011, 0.661], ["O", "4e", 0, 0.3279, 0.9924]], "relaxed_in": "r²SCAN+U (U = 1 eV on Cr)", "starting_structure": "a calculated one from the Alexandria database"}, "values": {"curie_temperature_K": null, "mean_field_temperature_K": null, "curie_weiss_temperature_K": -39, "model_keeps_the_order": false, "magnon_bandwidth_meV": null, "mean_spins_with_what_they_induce_μB": {"Cr1": 3.0, "Cr2": 3.0}, "chief_couplings": [{"pair": "Cr1–Cr1", "distance_Å": 4.79, "neighbours": 4, "spins": "parallel", "J_meV": -1.17}, {"pair": "Cr1–Cr1", "distance_Å": 6.7, "neighbours": 2, "spins": "parallel", "J_meV": -0.05}, {"pair": "Cr1–Cr1", "distance_Å": 6.84, "neighbours": 2, "spins": "parallel", "J_meV": -0.66}, {"pair": "Cr2–Cr2", "distance_Å": 4.79, "neighbours": 4, "spins": "parallel", "J_meV": -0.23}, {"pair": "Cr2–Cr2", "distance_Å": 6.7, "neighbours": 2, "spins": "parallel", "J_meV": -0.44}, {"pair": "Cr2–Cr2", "distance_Å": 6.84, "neighbours": 2, "spins": "parallel", "J_meV": 0.17}, {"pair": "Cr1–Cr2", "distance_Å": 5.76, "neighbours": 2, "spins": "opposed", "J_meV": -1.89}, {"pair": "Cr1–Cr2", "distance_Å": 5.8, "neighbours": 2, "spins": "opposed", "J_meV": -0.63}, {"pair": "Cr1–Cr2", "distance_Å": 5.92, "neighbours": 2, "spins": "opposed", "J_meV": -0.6}, {"pair": "Cr1–Cr2", "distance_Å": 5.96, "neighbours": 2, "spins": "opposed", "J_meV": 0.07}, {"pair": "Cr1–Cr2", "distance_Å": 8.86, "neighbours": 4, "spins": "opposed", "J_meV": -0.03}, {"pair": "Cr1–Cr2", "distance_Å": 8.97, "neighbours": 4, "spins": "opposed", "J_meV": -0.01}, {"pair": "Cr1–Cr2", "distance_Å": 9.05, "neighbours": 4, "spins": "opposed", "J_meV": 0.01}]}, "ground_state": {"method": "r²SCAN+U", "program": "dft", "energy_above_hull_meV_per_atom": 124, "magnetic_order": "ferrimagnetic"}, "notes_on_the_results": {"notes": ["They are fitted to E = −Σ J e·e over pairs of unit vectors, so a positive J favours parallel spins. There are 14 couplings, out to 9.0 Å, which take in those of longer bonds. Of the couplings, 1 is too small to tell from none, and taken as none. The fit misses the energies by 0.02 meV per spin, where those energies span 7.8 meV per spin. One of the orders lies 1.5 meV per spin below the calculated order.", "All of one atom's couplings add up to: Cr1 +0.17, Cr2 +4.82 meV. In such a sum each counts as positive where it favours this order. In the model, parallel spins lie 6.3 meV per spin above this order, with the structure held.", "Cooled in UppASD, the model ends in a spiral or canted state, 1.5 meV per spin below this order. That gain is 55.0% of the cooled state's energy. In that state the Cr1–Cr1 pairs at 4.79 Å that are parallel in this order have a mean cosine of −0.71, and the Cr1–Cr2 pairs at 5.80 Å that are opposed in this order have a mean cosine of +0.71.", "In a classical Monte Carlo (UppASD) the cooled state orders at 12 K, against 23 K in mean field. Since that state isn't the collinear order that was calculated, neither of its temperatures is given as a value.", "The remaining notes are on the crystal's structure and ground state.", "The crystal's relaxation began in space group P4_2nm with 18 atoms in the primitive cell, and didn't keep that symmetry.", "Its opposed Cr moments are equal, as in an antiferromagnet, and it counts as ferrimagnetic only because no symmetry relates their sites.", "Against the structure on which the magnetic orders were first compared, the lowest one's relaxation strains the crystal by up to 1.1% and shifts atoms by up to 0.15 Å."]}, "run_times": {"this_property": ["r²SCAN+U single point, 26 runs (spin-polarised): from 27 s (36 atoms, 54 k-points) to 93 s (72 atoms, 45 k-points) on 16 vCPUs (AMD EPYC), summing to 27 min.", "UppASD, classical Heisenberg Monte Carlo temperature scan with the model's ground state (4 spins and 56 couplings per cell, supercells of some thousands of spins): 46 s on 16 vCPUs (AMD EPYC).", "Together these used 7.5 vCPU-hours."]}}